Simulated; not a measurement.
{"formula": "V8N", "space_group": "P4_2/mnm", "property": "dilute substitutional solute", "of": {"solute": "Sc", "on_the_site_of": "V"}, "method": {"name": "r²SCAN supercell, relaxed in a fixed cell and corrected for its strain", "program": "dft", "known_error": "In pure non-magnetic metals, plain r²SCAN missed 22 measured heats of solution by 0.13 eV on average and up to 0.5, 32 changes of volume by 0.6 Å³ and up to 3.8, with transition metals' the worst, and 18 bindings with a vacancy by 0.07 eV and up to 0.2, and all three heats at saturation were 0.3 to 0.7 eV too high; no compound was checked."}, "notes": ["One atom of Sc took the place of one of V in a supercell of 72 atoms that repeats every 10.5 Å, and the atoms were relaxed in the fixed cell. Each of three unlike sites was calculated.", "An element's sites are numbered in the order in which the structure lists them."], "values": {"replaces": "V", "site": ["V", "4f", 0.3877, 0.3877, 0], "heat_of_solution_from_its_element_eV": 0.82, "chemical_potential_of_the_replaced_atom_for_that_heat_from_its_element_eV": -0.03, "heat_of_solution_at_saturation_eV": 1.73, "change_of_volume_Å3_per_solute_atom": 7.3}, "structure": {"cell": {"a": 8.678, "c": 2.959}, "sites": [["V", "4f", 0.1569, 0.1569, 0], ["V", "4f", 0.3877, 0.3877, 0], ["V", "8i", 0.1149, 0.6268, 0], ["N", "2a", 0, 0, 0]], "relaxed_in": "r²SCAN", "starting_structure": "a calculated one from the Materials Project"}, "ground_state": {"method": "r²SCAN", "program": "dft", "energy_above_hull_meV_per_atom": 0, "magnetic_order": "none"}, "notes_on_the_results": {"notes": ["Its heat of solution on V2 is 0.82 eV, counted from hcp Sc (space group P6_3/mmc, ferromagnetic in r²SCAN, unlike the real metal; the moments lower that metal by about 40 meV per Sc atom). That is for the growth of the host that favours the solute most, with a chemical potential, counted from the element at 0 K, of −0.03 eV for V, in equilibrium with solid V₂N from the Materials Project. The heat would be 1.60 eV on V1 and 1.71 eV on V3. At saturation the heat on V2 is 1.73 eV, with chemical potentials, counted from the elements at 0 K, of −0.88 eV for Sc and 0.00 eV for V, in equilibrium with elemental V and solid ScN from the Materials Project. The higher the heat at saturation, the less dissolves there. The other elements' sites weren't calculated, and may be cheaper.", "With the Sc on V2, relaxing moves the nearest atoms: 2 N by 0.06 Å outwards. The Sc ends 0.07 Å off the site, and as nearest neighbours has 2 N at 2.13 Å. By the cell's stress and the host's bulk modulus, each atom of Sc would swell the crystal by 7.3 Å³, or 59% of a mean atom's volume. For the fixed cell's strain, 0.03 eV has been taken off its energy there. The Sc has next to no moment.", "On V1 the Sc would change the volume by +8.0 Å³, and has 1 N at 2.07 Å. On V3 it would change the volume by +7.6 Å³, and has 12 V at 2.61 to 3.03 Å.", "No site between the atoms was calculated. Each cell was relaxed again after the Sc had been pushed 0.3 Å off its place, so that no symmetry could hold it. That gained no more than 0.02 eV. A lower form may still have been missed. Zero-point motion and the entropy of vibrations are left out."]}, "run_times": {"this_property": ["Choice of a supercell: 2 s on 16 vCPUs (Intel Xeon).", "r²SCAN single point, 9 runs: from 13 s (18 atoms, 768 k-points) to 13 min (72 atoms, 192 k-points, spin-polarised) on 16 vCPUs (AMD EPYC), summing to 40 min.", "r²SCAN relaxation in a fixed cell, 11 runs (72 atoms, 3×3×3 k-mesh): from 61 s (4 steps) to 14 min (spin-polarised, 5 steps) on 16 vCPUs (AMD EPYC), summing to 41 min.", "Together these used 21 vCPU-hours.", "Its runs, timed or not, include those on the perfect crystal, but not any shared ones behind its elements' energies and its competing phases."]}}